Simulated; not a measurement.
{"formula": "Rb2F13", "space_group": "P-1", "property": "relaxed structure and formation energy", "method": {"name": "r²SCAN", "program": "dft", "known_error": "On oxides and halides in our tests, it missed measured formation enthalpies by 0.07 eV per atom and volumes by 1% on average. Its competing phases and elements may have used any of our builds. Put on one zero, their energies agreed within 0.13 meV per atom in nine of ten, but about one magnetic run in fifty ended in another state."}, "notes": ["The hull is built from a list of measured and predicted phases of these elements, in the same method. Most of those were relaxed by a learned potential and then loosely by DFT, which in a few left the potential's cell as it was.", "A label such as F1 counts that element's sites, in the structure's order.", "The formation energy is relative to bcc Rb and F₂ molecules.", "DFT overbinds the F₃⁻ ion. In our test of the free ion, F⁻ and F₂ bind by 1.03 eV in CCSD(T), but by 1.76 in r²SCAN and 1.24 in HSE06. So a crystal that holds it can seem more stable than it is, by about that difference for each ion. In our tests on three salts of Br₃⁻ and I₃⁻, which are measured from the solid halogens, r²SCAN and HSE06 differed by under 0.1 eV, against 0.6 to 0.7 for those of F₃⁻.", "Where the moments lie on non-metals, the gap in r²SCAN can be far narrower than a hybrid functional's.", "r²SCAN can choose the wrong magnetic order, or give one to a crystal that really has none."], "caution": "Some of these results are doubtful; see the notes after them.", "structure": {"cell": {"a": 4.723, "b": 6.203, "c": 8.805, "alpha": 94.05, "beta": 103.18, "gamma": 106.26}, "sites": [["Rb", "2i", 0.4289, 0.9667, 0.7456], ["F", "1a", 0, 0, 0], ["F", "2i", 0.3327, 0.4409, 0.7854], ["F", "2i", 0.1349, -0.0002, 0.4307], ["F", "2i", 0.2025, 0.3856, 0.4129], ["F", "2i", 0.2094, 0.6169, 0.4098], ["F", "2i", 0.141, 0.7771, -0.0238], ["F", "2i", 0.6397, 0.5582, 0.8704]], "relaxed_in": "r²SCAN", "before_relaxation": {"source": "a calculated one from the Alexandria database", "space_group": "P-1", "cell": {"a": 5.528, "b": 6.228, "c": 7.983, "alpha": 105.53, "beta": 95.11, "gamma": 91.18}, "sites": [["Rb", "2i", 0.2929, 0.8683, 0.7005], ["F", "1a", 0, 0, 0], ["F", "2i", 0.1047, 0.3957, 0.7902], ["F", "2i", 0.2227, 0.0773, 0.4139], ["F", "2i", 0.2348, 0.345, 0.3812], ["F", "2i", 0.2485, 0.594, 0.3438], ["F", "2i", 0.2619, 0.9024, 0.0728], ["F", "2i", 0.347, 0.3862, 0.8814]]}}, "values": {"formation_energy_eV_per_atom": -0.83, "energy_above_hull_meV_per_atom": 25, "cohesive_energy_eV_per_atom": 1.69, "band_gap_eV": 2.24, "gap_is_direct": false, "least_direct_gap_eV": 2.27, "density_g_per_cm3": 2.91, "volume_Å3_per_atom": 15.91, "magnetic_order": "ferromagnetic", "kind_of_order_is_decided_in_this_method": false, "net_moment_μB_per_formula_unit": 1.0, "dimensions_of_bonding": 3, "is_polar": false, "nearest_neighbours_Å": {"F–F": 1.42, "Rb–F": 2.82}, "neighbours": {"Rb": "13 F at 2.82 to 3.38 Å [2 more F at 3.54 Å]", "F1": "2 F at 1.71 Å (180° apart) and 4 Rb (2 at 3.03 and 2 at 3.38 Å)", "F2 and F5": "1 F at 1.42 to 1.43 Å and 2 Rb at 3.11 to 3.31 Å", "F3": "1 F at 1.95 Å and 3 Rb (1 at 2.82, 1 at 2.83 and 1 at 2.85 Å)", "F4 and F7": "1 F at 1.42 to 1.43 Å and 1 Rb at 3.10 to 3.15 Å", "F6": "1 F at 1.71 Å and 2 Rb at 2.83 and 2.84 Å"}, "lowest_mixture_of_other_formulas": [{"formula": "RbF3", "space_group": "R-3m", "share_of_atoms": 0.533, "formation_energy_eV_per_atom": -1.562, "structure_is_from": "our own calculations"}, {"formula": "F2", "space_group": "C2/c", "share_of_atoms": 0.467, "formation_energy_eV_per_atom": -0.048, "structure_is_from": "the Materials Project"}], "energy_above_that_mixture_meV_per_atom": 25}, "notes_on_the_results": {"notes": ["DFT reaches this structure both by itself and after a learned potential has taken the relaxation's first steps. No distortion of lower symmetry was looked for, except any that an order of spins or orbitals brings, so the crystal may be unstable against one.", "The lowest orders that were compared lie within 1 meV per magnetic atom of each other, so in this method the crystal would order only below about 10 K, if at all, unless other pairs of spins couple more strongly.", "The crystal's relaxation moved far from the starting structure.", "The magnetic order is undecided, since the lowest states are too close to rank with confidence.", "The band gap is indirect, from the zone-boundary point k = (0, 0.5, 0) to the zone-boundary point k = (0.5, −0.5, 0). Both edges of the gap belong to the minority spin. The least direct gap within one spin lies at the zone-boundary point k = (−0.5, 0.5, 0.5). Here k is in the reciprocal axes of the conventional cell."]}, "run_times": {"relaxation_and_ground_state": ["The learned potential PET-MAD, first guess at the structure, which DFT may not use (15 atoms): 17 s on 4 vCPUs (AMD EPYC).", "r²SCAN single point, 3 runs (15 atoms, 40 k-points): from 6 s (light settings) to 46 s (spin-polarised) on 4 vCPUs (Intel Xeon), summing to 68 s.", "r²SCAN single point, 25 runs (spin-polarised): from 5 s (15 atoms, 48 k-points, light settings) to 32 s (30 atoms, 84 k-points) on 16 vCPUs, summing to 5.0 min.", "r²SCAN relaxation, 6 runs (15 atoms, spin-polarised): from 5 s (24 k-points, 2 steps) to 2.5 min (168 k-points, 29 steps) on 16 vCPUs (Intel Xeon), summing to 4.7 min.", "r²SCAN single point (15 atoms, 40 k-points, spin-polarised, light settings): 44 s on 4 vCPUs (Intel Xeon).", "r²SCAN single point with band energies, 3 runs (15 atoms, 168 k-points, spin-polarised): from 23 s (bands at 45 k-points) to 33 s (bands at 67 k-points) on 16 vCPUs (Intel Xeon), summing to 83 s.", "Together these used 3.1 vCPU-hours."]}}